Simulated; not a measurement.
{"formula": "Sc4Si2N", "space_group": "I4/mmm", "property": "orbital make-up of the electronic states", "method": {"name": "r²SCAN, with Löwdin's projections of the states", "program": "our DFT code", "known_error": "In our tests on 61 crystals, our DFT code and VASP agreed within 0.05 eV on a centre and 1 point on a share nine times in ten, but another choice of orbitals often changes a share by 10 to 60% of itself, and typically moves a centre by 0.1 eV, or by 0.3 for an early metal's d and 0.7 for a metal's p."}, "notes": ["Our DFT code projects the states on free atoms' orbitals, made orthogonal by Löwdin's method, and our own script averages over energy, so counts and shares are approximate.", "A shell's centre is the mean energy of the middle 80% of its filled states, over all its element's atoms, and its marks are the means around their 10% and 90% points. Its count includes its share of the bonds, so a formally empty shell has one too.", "What a shell has below the lowest energy that is counted, as in the 2s bands of N, O and F, is left out, so its count can be short.", "Energies are from the Fermi level, and states are counted down to −12 eV. A shell may have gaps between its marks, so its centre is a mean and needn't be a level. Weight in a distant band can pull a mark far out, and the centre too.", "Densities of states are of both spins, and are converged to about 5%, except beside narrow peaks and in dips. Those at the Fermi level are averaged over about 0.1 eV, so beside a steep edge they take in its tail.", "The rest of the states lies in shells that aren't named, such as most elements' outer s, or in no orbital, as between the atoms. Most metals' empty p shells aren't projected on, so their neighbours' counts and shares take in part of that weight.", "The d shell of Sc is wide enough to take in part of the neighbours' states, so its weight in the filled states and at the Fermi level can be too high."], "caution": "The crystal's structure or ground state is in some doubt; see the notes after the results.", "structure": {"cell": {"a": 4.218, "c": 14.206}, "sites": [["Sc", "4c", 0, 0.5, 0], ["Sc", "4e", 0, 0, 0.1651], ["Si", "4e", 0, 0, 0.3604], ["N", "2a", 0, 0, 0]], "relaxed_in": "r²SCAN", "starting_structure": "a calculated one from the Alexandria database"}, "values": {"filled_shells": {"Sc 3d": {"electrons_per_atom": 1.7, "centre_eV": -2.67, "lower_mark_eV": -6.2, "upper_mark_eV": -0.4}, "Si 3p": {"electrons_per_atom": 3.5, "centre_eV": -2.42, "lower_mark_eV": -3.9, "upper_mark_eV": -1.4}, "N 2p": {"electrons_per_atom": 4.2, "centre_eV": -4.64, "lower_mark_eV": -5.6, "upper_mark_eV": -3.3}}, "states_at_the_fermi_level_per_eV_per_atom": 0.73, "mean_states_per_eV_per_atom_in_ranges_from_the_fermi_level": {"−1.5 to 0 eV": 0.23, "−0.3 to 0 eV": 0.46, "0 to 0.3 eV": 0.85, "0 to 1.5 eV": 0.84}, "shares_at_the_fermi_level_percent": {"Sc 3d": 87, "Si 3p": 5, "N 2p": 1, "the rest": 7}, "states_at_the_fermi_level_per_eV_per_atom_of_its_element": {"Sc 3d": 1.11, "Si 3p": 0.13, "N 2p": 0.056}}, "ground_state": {"method": "r²SCAN", "program": "our DFT code", "energy_above_hull_meV_per_atom": 94, "magnetic_order": "ferromagnetic", "kind_of_order_is_decided_in_this_method": false}, "notes_on_the_results": {"notes": ["Within 1.5 eV of the Fermi level the density of states, per eV and atom and averaged over about 0.1 eV, is highest (1.44) at +1.45 eV. Within 1.5 eV of the Fermi level it is lowest (0.033) at −0.50 eV.", "The remaining notes are on the crystal's structure and ground state.", "The magnetic order is undecided, since the lowest states are too close to rank with confidence. DFT often gives a metal weak moments that the real one lacks, so this one's may not be real."]}, "run_times": {"this_property": ["Our DFT code, r²SCAN single point with density of states (7 atoms, 9×9×9 k-mesh, 16×16×16 k-mesh for the density of states, spin-polarised): 27 s on 16 vCPUs (AMD EPYC)."]}}